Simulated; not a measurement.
{"material": "AlN with Mg on 16.7% of the cation sites and Zr on 16.7% of the cation sites, stress-free", "series": ["AlN with 8 Mg on cation sites and 8 X on cation sites, in a cell of 48 formula units, stress-free: the element X changes", "AlN with n Mg on cation sites and n Zr on cation sites, in a cell of 48 formula units, stress-free: the number n changes", "AlN with 8 X on cation sites and 8 Zr on cation sites, in a cell of 48 formula units, stress-free: the element X changes"], "method": "Plane-wave PAW DFT in our DFT code, with static nuclei, in a neutral periodic cell of 48 formula units, Al32Mg8Zr8N48. Structures were searched with the learned potential PET-MAD, which also proposed the steps, and relaxed on r²SCAN+rVV10's forces at the k-point (¼, ¼, ¼). Values in r²SCAN, PBEsol and LDA are each relaxed again in that functional, on its own lattice, and HSE06's are single points on the r²SCAN+rVV10 structures. Energies, gaps and charges are taken on four k-points that include Γ, after a search for lower electronic states, which also tries spin in the main method, and in the others if the gap is narrow. A gap is between the last filled and the first empty level there, a defect's included. The smooth cutoff is centred at 570 eV, or 510 eV in HSE06. The cell's size and c/a are free, and it keeps its hexagonal shape. The cations are in one fixed quasi-random arrangement. Coordinations are Hoppe's effective ones, with their weighted bond lengths. The dopants' and vacancies' sites aren't searched again in the reversed state, so it can differ in energy. Uniform reversal is a climbing elastic band on which the columns of atoms along c are held in step. The atoms are otherwise free. A barrier is its top over the starting state. That top wasn't tested for a second unstable direction, so a lower way may lie beside it. The polarisation is half the charge that a reversal moves along c, by Berry phases. Those phases, and the images' and the reversed state's energies, are at (¼, ¼, ¼). The steepest slope is the field along c at which the band's own path would run downhill throughout. Nothing is relaxed in a field, so it only estimates the intrinsic coercive field. Real films switch by nuclei and moving walls, at lower fields. The free path holds no atoms, and its barrier depends on the cell's size. It was searched with PET-MAD, on which its way between the saddles rests. The other methods have only the saddle that is highest in the main one.", "known_errors": ["The checks against measurements give mean differences, for r²SCAN+rVV10 unless another method is named. Our marks were set beforehand. A value's is in brackets, and changes between compositions or stresses have to be within 50% of their size, with 80% going the right way.", "The polarisation, against the remanent one of AlScN, AlBN, AlYN, AlGdN, GaScN and ZnMgO films: 7% off on 15 values (mark 10%); the changes are 37% off; 6 of 6 go the right way. This met our marks.", "The steepest slope of a uniform reversal's energy against its polarisation, in stress-free cells, against alloy films' coercive fields: 4.0 times as large on 9 values (mark 50%). This missed our marks. In clamped AlScN it's 6 times. Films switch by nuclei and moving walls.", "That slope's relative changes, against those of coercive fields: the changes are 39% off; 12 of 14 go the right way. This met our marks.", "Barriers have no measured values. Other dopants weren't checked, nor the effects of vacancies.", "VASP's r²SCAN+rVV10 differs by 1% on 6 barriers (of 228 meV per formula unit on average).", "In undoped crystals, on 24 barriers (of 409 meV per formula unit on average), the differences from the RPA are 3% for r²SCAN+rVV10, 4% for r²SCAN, 8% for PBEsol, 4% for LDA and 2% for HSE06.", "The free path is searched twice, the second time harder, and the lower sound one is kept. ", "Our DFT code warns that the Berry phases' mesh is coarse, but 2×2×4 k-points changed 7 polarisations by 0.2% at most.", "Another quasi-random arrangement of the dopants changed 12 uniform barriers by 4% on average, and 19 meV per formula unit at most."], "starting_state": {"r²SCAN+rVV10": {"a_A": 3.243, "c_A": 5.039, "c_over_a": 1.554, "mean_u": 0.3905, "least_and_most_buckling_of_a_column_A": [0.34, 0.66], "volume_per_cation_site_A3": 22.95, "by_element": {"Al": {"coordination": 3.9, "bond_A": 1.903, "bader_charge_e": 2.49}, "Mg": {"coordination": 3.9, "bond_A": 2.063, "bader_charge_e": 1.69}, "Zr": {"coordination": 4.0, "bond_A": 2.063, "bader_charge_e": 2.29}, "N": {"coordination": 3.8, "bond_A": 1.943, "bader_charge_e": -2.33}}}, "gap_eV": {"r²SCAN+rVV10": 2.37, "HSE06": 3.16}}, "uniform_reversal": {"by the layered hexagonal structure": {"motion": "Each buckled layer flattens, and buckles the other way.", "barrier_meV_per_formula_unit": {"r²SCAN+rVV10": 107.4, "r²SCAN": 116.2, "PBEsol": 78.2, "LDA": 74.3, "HSE06": 103.6}, "polarisation_uC_per_cm2": {"r²SCAN+rVV10": 114.9, "r²SCAN": 115.2, "PBEsol": 113.3, "LDA": 114.3}, "steepest_slope_as_a_field_there_and_back_MV_per_cm": {"r²SCAN+rVV10": [15.6, 15.0], "r²SCAN": [16.6, 16.1], "PBEsol": [12.2, 11.8], "LDA": [12.1, 11.6]}, "reversed_state's_energy_meV_per_formula_unit": {"r²SCAN+rVV10": -6.0, "r²SCAN": -5.7, "PBEsol": -6.1, "LDA": -6.6}, "r²SCAN+rVV10": {"anions'_mean_travel_against_the_cations_A": 1.1, "effective_charge_of_an_anion_over_that_travel_e": -2.99, "images": {"charge_switched_uC_per_cm2": [0.0, 7.9, 18.1, 33.4, 54.8, 83.3, 112.0, 148.7, 175.8, 196.3, 211.1, 221.5, 229.7], "energy_meV_per_formula_unit": [0.0, 8.1, 29.3, 62.2, 94.0, 107.1, 102.2, 99.4, 83.7, 54.1, 23.5, 2.3, -6.0], "largest_force_left_eV_per_A": 0.04}}, "top": {"r²SCAN+rVV10": {"a_A": 3.392, "c_A": 4.394, "c_over_a": 1.295, "mean_u": 0.4719, "least_and_most_buckling_of_a_column_A": [0.06, 0.15], "volume_per_cation_site_A3": 21.9, "by_element": {"Al": {"coordination": 4.2, "bond_A": 1.945, "bader_charge_e": 2.51}, "Mg": {"coordination": 4.6, "bond_A": 2.095, "bader_charge_e": 1.7}, "Zr": {"coordination": 4.6, "bond_A": 2.095, "bader_charge_e": 2.3}, "N": {"coordination": 4.2, "bond_A": 1.987, "bader_charge_e": -2.34}}}, "gap_eV": {"r²SCAN+rVV10": 1.25, "HSE06": 1.96}}}}, "lowest_free_path_found": {"search": "PET-MAD relaxed 10 paths, towards 1 reversed state. The one that was kept, by its r²SCAN+rVV10 top, began as the route by the layered hexagonal structure, taken by single columns. It has 18 high summits in PET-MAD, of which r²SCAN+rVV10 refined 1.", "barrier_meV_per_formula_unit": {"r²SCAN+rVV10": 59.7, "r²SCAN": 57.7, "PBEsol": 58.1, "LDA": 58.9, "HSE06": 57.1}, "r²SCAN+rVV10": {"barrier_eV_per_cell": 2.87, "barrier_over_the_lowest_uniform_one": 0.56, "columns_at_the_top": {"under a fifth of the way": 8, "on their way": 1, "over four fifths of the way": 15}}, "top": {"r²SCAN+rVV10": {"a_A": 3.262, "c_A": 5.029, "c_over_a": 1.542, "mean_u": 0.5291, "least_and_most_buckling_of_a_column_A": [-0.66, 0.61], "volume_per_cation_site_A3": 23.17, "by_element": {"Al": {"coordination": 3.9, "bond_A": 1.895, "bader_charge_e": 2.5}, "Mg": {"coordination": 3.9, "bond_A": 2.07, "bader_charge_e": 1.7}, "Zr": {"coordination": 4.0, "bond_A": 2.075, "bader_charge_e": 2.31}, "N": {"coordination": 3.7, "bond_A": 1.939, "bader_charge_e": -2.33}}}, "gap_eV": {"r²SCAN+rVV10": 2.19, "HSE06": 2.94}}}, "changes": {"from": "AlN, stress-free", "the barrier to uniform reversal by the layered hexagonal structure, in meV per formula unit": {"r²SCAN+rVV10": -118.8, "r²SCAN": -118.6, "PBEsol": -116.3, "LDA": -119.8, "HSE06": -120.0, "methods_agree_on_the_sign": "yes"}, "the barrier on the lowest free path found, in meV per formula unit": {"r²SCAN+rVV10": -35.3, "r²SCAN": -33.7, "PBEsol": -34.4, "LDA": -37.1, "HSE06": -34.9, "methods_agree_on_the_sign": "yes"}, "the polarisation that reverses by the layered hexagonal structure, in μC/cm²": {"r²SCAN+rVV10": -20.1, "r²SCAN": -19.5, "PBEsol": -20.5, "LDA": -21.7, "methods_agree_on_the_sign": "yes"}}, "r²SCAN+rVV10_structure_at_the_top_by_the_layered_hexagonal_structure": {"cell_A": [[10.177, 0.0, 0.0], [0.0, 11.752, 0.0], [0.0, 0.0, 8.789]], "fractional_positions": {"Al": "0.9954 0.0110 0.9815; 0.1634 0.2438 0.9855; 0.9992 0.1632 0.2349; 0.9901 0.0047 0.4789; 0.1610 0.2467 0.4762; 0.9994 0.1683 0.7255; 0.1633 0.4074 0.7288; 0.9937 0.6716 0.2379; 0.1657 0.9356 0.2302; 0.9938 0.4976 0.4884; 0.9888 0.6697 0.7214; 0.1643 0.9339 0.7305; 0.3311 0.1659 0.2390; 0.5038 0.4059 0.2340; 0.5059 0.2436 0.4916; 0.3374 0.4942 0.9746; 0.5061 0.7523 0.9553; 0.5018 0.9239 0.2252; 0.5127 0.7562 0.5044; 0.5017 0.9204 0.7372; 0.8336 0.2404 0.9681; 0.6674 0.1577 0.2357; 0.6702 0.9936 0.4781; 0.8305 0.2414 0.4930; 0.6703 0.1576 0.7261; 0.8304 0.4098 0.7289; 0.6618 0.4992 0.9580; 0.8362 0.9239 0.2194; 0.6697 0.5013 0.5030; 0.8285 0.7585 0.4879; 0.6749 0.6693 0.7386; 0.8350 0.9235 0.7422", "Mg": "0.1655 0.4088 0.2282; 0.3363 0.0023 0.9779; 0.3423 0.0032 0.4794; 0.3268 0.1637 0.7194; 0.5057 0.4127 0.7259; 0.3385 0.6668 0.7310; 0.6683 0.9961 0.9814; 0.8317 0.7601 0.9703", "Zr": "0.0008 0.4978 0.9693; 0.1622 0.7625 0.9700; 0.1623 0.7611 0.4844; 0.5004 0.2470 0.9671; 0.3425 0.6669 0.2197; 0.3330 0.4896 0.4866; 0.8270 0.4066 0.2327; 0.6721 0.6686 0.2204", "N": "0.9990 0.0052 0.2175; 0.1602 0.2374 0.2204; 0.9929 0.1672 0.4673; 0.1496 0.4139 0.4687; 0.9977 0.0062 0.7121; 0.1513 0.2529 0.7090; 0.9985 0.1716 0.9626; 0.1755 0.4099 0.9620; 0.9925 0.5116 0.2176; 0.1569 0.7559 0.2171; 0.9867 0.6618 0.4727; 0.1517 0.9283 0.4604; 0.9954 0.4994 0.7152; 0.1509 0.7603 0.7177; 0.9962 0.6677 0.9557; 0.1529 0.9318 0.9677; 0.3349 0.0018 0.2216; 0.5068 0.2455 0.2206; 0.3340 0.1856 0.4599; 0.5175 0.4111 0.4644; 0.3335 0.9870 0.7139; 0.5138 0.2406 0.7127; 0.3226 0.1736 0.9712; 0.5010 0.4245 0.9666; 0.3459 0.4915 0.2122; 0.5059 0.7611 0.2057; 0.3469 0.6724 0.4677; 0.5144 0.9080 0.4617; 0.3222 0.4922 0.7183; 0.5157 0.7521 0.7227; 0.3396 0.6624 0.9684; 0.5012 0.9068 0.9668; 0.6686 0.9990 0.2260; 0.8324 0.2349 0.2135; 0.6706 0.1625 0.4675; 0.8304 0.4128 0.4758; 0.6704 0.9970 0.7066; 0.8326 0.2477 0.7163; 0.6778 0.1653 0.9619; 0.8225 0.4069 0.9600; 0.6565 0.4920 0.2078; 0.8437 0.7590 0.2216; 0.6688 0.6636 0.4704; 0.8364 0.9169 0.4611; 0.6807 0.5060 0.7217; 0.8321 0.7555 0.7107; 0.6631 0.6603 0.9630; 0.8462 0.9262 0.9679"}}, "run_times": ["one route's r²SCAN+rVV10 relaxations and elastic bands in our DFT code, with starts and steps from PET-MAD (96 atoms): 626 s on 8 vCPUs (AMD EPYC).", "a search for paths with PET-MAD, and its r²SCAN+rVV10 saddles in our DFT code, 2 runs (96 atoms): 3,100 to 4,739 s each on 16 vCPUs (AMD EPYC).", "r²SCAN+rVV10 single points in our DFT code, with a search for lower electronic states and Bader charges (96 atoms): 475 s on 16 vCPUs (AMD EPYC).", "the phases, bands and saddle relaxed again in r²SCAN, in our DFT code, with steps from PET-MAD (96 atoms): 685 s on 8 vCPUs (AMD EPYC).", "r²SCAN single points in our DFT code, with a search for lower electronic states (96 atoms): 226 s on 16 vCPUs (AMD EPYC).", "the phases, bands and saddle relaxed again in PBEsol, in our DFT code, with steps from PET-MAD (96 atoms): 533 s on 8 vCPUs (AMD EPYC).", "PBEsol single points in our DFT code, with a search for lower electronic states (96 atoms): 72 s on 16 vCPUs (AMD EPYC).", "the phases, bands and saddle relaxed again in LDA, in our DFT code, with steps from PET-MAD (96 atoms): 475 s on 8 vCPUs (AMD EPYC).", "LDA single points in our DFT code, with a search for lower electronic states (96 atoms): 62 s on 16 vCPUs (AMD EPYC).", "HSE06 single points in our DFT code, with a search for lower electronic states (96 atoms): 72 s on one H200.", "r²SCAN+rVV10 single points in our DFT code, with a search for lower electronic states and Berry phases (96 atoms): 244 s on 16 vCPUs (AMD EPYC).", "r²SCAN single points in our DFT code, with a search for lower electronic states and Berry phases (96 atoms): 276 s on 16 vCPUs (AMD EPYC).", "PBEsol single points in our DFT code, with a search for lower electronic states and Berry phases (96 atoms): 50 s on 16 vCPUs (AMD EPYC).", "LDA single points in our DFT code, with a search for lower electronic states and Berry phases (96 atoms): 71 s on 16 vCPUs (AMD EPYC)."]}